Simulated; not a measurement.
{"formula": "K3SrCe2S6", "space_group": "C2/m", "property": "band gap", "method": {"name": "HSE06, without phonons or spin–orbit coupling", "program": "dft", "known_error": "We have no test on such magnets, and in our tests on 44 magnetic insulators of 3d metals HSE06 missed the measured gap by 0.7 eV on average."}, "notes": ["Whether the gap is direct is judged in the zone of the magnetic cell, which is twice as large as the crystal's primitive cell and folds its bands.", "The remaining notes are on the crystal's structure and ground state.", "r²SCAN leaves the 4f electron of trivalent Ce at the Fermi level, which can make an insulator a metal. A partly filled 4f shell has several states in r²SCAN, and a calculation can end in one that is up to 0.1 eV per atom above the lowest.", "r²SCAN+rVV10 can give a metal moments that are too large, or that the real one lacks, and can choose the wrong order."], "caution": "Some of these results are doubtful; see the notes after them.", "values": {"band_gap_eV": 0.33, "gap_type": "direct", "least_direct_gap_eV": 0.33, "sizes_of_the_largest_moments_within_atomic_spheres_μB": {"Ce": 0.63}}, "structure": {"cell": {"a": 7.283, "b": 12.611, "c": 7.639, "beta": 108.6}, "sites": [["K", "2a", 0, 0, 0], ["K", "4g", 0, 0.3378, 0], ["Sr", "2d", 0, 0.5, 0.5], ["Ce", "4h", 0, 0.1673, 0.5], ["S", "4i", 0.2178, 0, 0.7084], ["S", "8j", 0.2458, 0.3238, 0.709]], "relaxed_in": "r²SCAN+rVV10", "starting_structure": "a calculated one from the Alexandria database"}, "ground_state": {"method": "r²SCAN+rVV10", "program": "dft", "energy_above_hull_meV_per_atom": 0, "band_gap_eV": 0.0, "magnetic_order": "antiferromagnetic", "kind_of_order_is_decided_in_this_method": false}, "notes_on_the_results": {"notes": ["HSE06's state is the lower of two that were found with the d or f orbitals filled differently, by 12 meV per atom.", "The remaining notes are on the crystal's structure and ground state.", "The magnetic order is undecided, since the states that were compared may fill their orbitals differently.", "The ground state's Fermi level lies less than 0.1 eV above a gap of about 1.3 eV, with 2 electrons between them for every 24 atoms, and less than 0.1 eV below a gap of about 0.6 eV, with 2 holes between them for every 24 atoms."]}, "run_times": {"this_property": ["HSE06 single point with band energies, 3 runs (24 atoms, 18 k-points, spin-polarised): from 48 min to 1.9 h (both of those: bands at 8 k-points) on 32 vCPUs (Intel Xeon), summing to 4.6 h.", "PBEsol+U single point, 2 runs (24 atoms, 4 k-points, spin-polarised): 83 to 88 s each on 4 vCPUs (Intel Xeon).", "PBEsol+U search for the lowest filling of the orbitals (24 atoms, 4 k-points, spin-polarised, light settings): 13 min on 4 vCPUs (Intel Xeon).", "Together these used 147 vCPU-hours."]}}